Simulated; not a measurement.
{"formula": "Y5Al4", "space_group": "C2/m", "property": "plasma frequency and Fermi velocity", "method": {"name": "r²SCAN", "program": "The DFT code and BoltzTraP2 26.3.1", "known_error": "In our tests on 28 metals, its plasma frequencies missed the measured ones by 13% in the median and were mostly too high, most of all in the magnets Fe and FeSn, at 1.7 and 2.6 times the measured."}, "notes": ["BoltzTraP2 interpolated the bands from 684 irreducible k-points. The sums over the Fermi surface are at 300 K, without spin–orbit coupling. The plasma frequency is Drude's, unscreened. All electrons are taken to have one mean free path λ, which isn't calculated. Correlations that make electrons heavier are left out.", "These are the figures of the magnetic order that is given, and can change much with that order."], "caution": "The crystal's structure or ground state is in some doubt; see the notes after the results.", "structure": {"cell": {"a": 10.913, "b": 4.598, "c": 10.236, "beta": 113.28}, "sites": [["Y", "2a", 0, 0, 0], ["Y", "4i", 0.0981, 0, 0.3927], ["Y", "4i", 0.2455, 0, 0.823], ["Al", "4i", 0.3846, 0, 0.3881], ["Al", "4i", 0.4459, 0, 0.1639]], "relaxed_in": "r²SCAN", "starting_structure": "a calculated one from the Alexandria database"}, "values": {"plasma_frequency_eV": 2.12, "rms_fermi_velocity_1e5_m_per_s": 3.0, "resistivity_times_mean_free_path_1e-16_ohm_m2": 35.4, "lowest_plasma_frequency_eV": 1.91, "highest_plasma_frequency_eV": 2.46, "resistivity_times_mean_free_path_along_best_axis_1e-16_ohm_m2": 27.9, "resistivity_times_mean_free_path_along_worst_axis_1e-16_ohm_m2": 41.7, "spin_polarisation_of_current_percent": 45}, "ground_state": {"method": "r²SCAN", "program": "dft", "energy_above_hull_meV_per_atom": 20, "magnetic_order": "ferromagnetic"}, "notes_on_the_results": {"notes": ["The plasma frequency is 2.46 eV at 12° from c, 1.94 at 12° from the normal to the bc plane and 1.91 along b, with a root mean square of 2.12.", "The resistivity times λ is 27.9 × 10⁻¹⁶ Ω m² at 11° from c, 40.3 at 11° from the normal to the bc plane and 41.7 along b, with a harmonic mean of 35.4.", "The mean plasma frequency is 1.80 eV for the majority spin and 1.11 eV for the minority spin, which add in squares. In these sums the two spins have 0.32 and 0.18 states per eV and atom, with root-mean-square velocities of 3.20 and 2.60 × 10⁵ m/s. With one relaxation time, the current's spin polarisation is 45%, in favour of the majority spin.", "The remaining notes are on the crystal's structure and ground state.", "DFT often gives a metal weak moments that the real one lacks, so this one's may not be real."]}, "run_times": {"this_property": ["r²SCAN single point with band energies, 5 runs (9 atoms, 480 k-points, spin-polarised): from 32 s (bands at 94 k-points) to 46 s (bands at 684 k-points) on 16 vCPUs (AMD EPYC), summing to 3.2 min.", "BoltzTraP2, band interpolation and Boltzmann transport, 3 runs (9 atoms): from 4 s (15 bands, 94 irreducible k-points) to 6 s (15 bands, 684 irreducible k-points) on 4 vCPUs (AMD EPYC), summing to 14 s.", "Together these used 52 vCPU-minutes."]}}